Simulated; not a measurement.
{"formula": "KLi2Pu2O7", "space_group": "C2/m", "property": "magnetic ground state among collinear orders", "method": {"name": "r²SCAN", "program": "dft", "known_error": "On compounds of Ce, Yb and the actinides in our tests, it told rightly whether a magnet has a net moment or is an antiferromagnet in 29 of 41, and gave moments to 30 of 43 that have no magnetic order."}, "notes": ["The moments are spins alone, and a site's is that within a sphere whose radius is about 0.4 of its atom's shortest bond.", "A label such as Pu2 counts that element's sites, in the structure's order.", "A partly filled 5f shell has several states in r²SCAN, and a calculation can end in one that is up to 0.1 eV per atom above the lowest, with another gap and another ranking of the magnetic orders. An order of the 5f electrons can distort a crystal far more here than it really does: in our tests it strained a cubic one by 3.5%.", "The moments on plutonium are the spins alone, without the orbital moment, which opposes the spin and is usually as large or larger. The real moments on plutonium, and their order, may be quite different, or they may vanish.", "r²SCAN puts the filled 5f levels of plutonium too high and the empty ones too low, so the real gap may be much wider than r²SCAN's, as it was by 1.5 to 2 eV in our tests of three dioxides."], "caution": "Some of these results are doubtful; see the notes after them.", "values": {"magnetic_order": "antiferromagnetic", "kind_of_order_is_decided_in_this_method": true, "net_moment_μB_per_formula_unit": 0.0, "site_moments_μB": {"Pu2": [2.02, -2.02], "Pu1": [2.61, -2.61], "O7": [0.05, -0.05], "O4": [0.1, -0.1], "O3": [0.16, -0.16], "O2": [0.09, -0.09], "O6": [0.1, -0.1], "O5": [0.11, -0.11]}, "list_of_orders_from_another_structure_or_filling": [{"order": "spins opposed in all of the Pu–Pu pairs at 4.20 Å, half at 4.24 Å and half at 5.47 Å", "energy_meV_per_magnetic_atom": -50}, {"order": "spins opposed in none of the Pu–Pu pairs at 4.20 Å, half at 4.24 Å and half at 5.47 Å", "energy_meV_per_magnetic_atom": -18.7}, {"order": "spins opposed in all of the Pu–Pu pairs at 4.20 Å, none at 4.24 Å and none at 5.47 Å", "energy_meV_per_magnetic_atom": -6.7}, {"order": "the ground state's order (spins opposed in all of the Pu–Pu pairs at 4.20 Å, none at 4.24 Å and all at 5.47 Å)", "energy_meV_per_magnetic_atom": -4.4}, {"order": "parallel spins", "energy_meV_per_magnetic_atom": 0}, {"order": "spins opposed in all of the Pu–Pu pairs at 4.20 Å, all at 4.24 Å and half at 5.47 Å", "energy_meV_per_magnetic_atom": 6.6}]}, "structure": {"cell": {"a": 18.239, "b": 4.285, "c": 8.456, "beta": 102.3}, "sites": [["K", "2a", 0, 0, 0], ["K", "2c", 0, 0, 0.5], ["Li", "4i", 0.2377, 0, 0.3843], ["Li", "4i", 0.2449, 0, 0.8441], ["Pu", "4i", 0.3794, 0, 0.1917], ["Pu", "4i", 0.3843, 0, 0.6927], ["O", "4i", 0.1165, 0, 0.3113], ["O", "4i", 0.1246, 0, 0.8104], ["O", "4i", 0.2719, 0, 0.1565], ["O", "4i", 0.2727, 0, 0.6231], ["O", "4i", 0.3734, 0, 0.9179], ["O", "4i", 0.3951, 0, 0.4662], ["O", "4i", 0.4929, 0, 0.2237]], "relaxed_in": "r²SCAN", "starting_structure": "a calculated one from the Alexandria database"}, "ground_state": {"method": "r²SCAN", "program": "dft", "energy_above_hull_meV_per_atom": 91}, "notes_on_the_results": {"notes": ["By their coarse meshes of k-points, the list's energies can be several meV off.", "The crystal's relaxation began in space group I4/mmm with 12 atoms in the primitive cell, and didn't keep that symmetry.", "Spins are opposed in half of the Pu1–Pu2 pairs at 4.22 Å and in none at 4.24 Å. The spins form alternating (100) layers, 4.2 to 4.7 Å apart. In the usual tetragonal axes of the undistorted crystal, they are (001) layers. The pairs that O bridges at over 140° are Pu–O–Pu at 4.22 Å (167 to 169°), half opposed; and Pu–O–Pu at 4.24 Å (172°) and 4.29 Å (176 to 178°), all parallel.", "This is the lowest state found from 13 collinear starts. The list's distances and energies, per Pu, are from rougher runs with fewer k-points, on the structure to which parallel spins first relaxed. With the two compared states relaxed and with the full k-points, this state lies 8.2 meV per Pu below parallel spins. The order that is lowest in the list ends 8.5 meV per Pu above this one. The list leaves out further states, from +2.3 up.", "Parallel spins gain 108 meV per Pu on leaving the crystal's symmetry, under which the electrons share a degenerate level's orbitals equally. That comes from filling some of those orbitals rather than others, together with the distortion, and mostly from the filling if the atoms hardly move. The comparison of the orders allows for it.", "Spin–orbit coupling, which the search of orders leaves out, splits an f shell's levels by itself, so the real crystal may gain nothing by distorting.", "The list is from before parallel spins gained 108 meV per Pu, so its differences hold much of that gain, and aren't couplings of the spins.", "Its bands and formation energy have no values with spin–orbit coupling, since the further runs for that didn't find the crystal's gap again, even without the coupling.", "The sizes of their spin moments in μB with the coupling, and in brackets without it, are: Pu 1.96 to 2.42 (2.14 to 2.61), O 0.09 (0.05 to 0.16)."]}}